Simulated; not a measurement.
{"series": "The ions of CuF₂₋ₙClₙ, in the gas", "what_changes": "the number of F ligands that Cl replaces, n", "about": "These values are gathered from the members' own records, and the series may have further members that aren't given here. A pair of members is compared in the methods that have both. The methods disagree on it if two put it in opposite orders, each by more than any stated margin, and it's otherwise too close to tell if one is within that margin. Signs are counted likewise. A percentage is null where the mean size is within the margin. Agreement between methods doesn't show that they're right.", "quantities": [{"quantity": "the vertical ionisation energy, in eV", "methods_and_checks": ["Single points in PySCF, in a triple-zeta basis with diffuse functions (quadruple zeta for CCSD(T)), on ωB97X-D3(BJ) structures, with a shared spin–orbit shift and, unless the value is vertical, zero-point energy. A member may never have been made. The check that follows covers only the members that are marked as within it. On 24 measured vertical ionisation energies of transition metals' compounds (d⁰ and d¹⁰ halides and oxides, metallocenes and two carbonyls), ωB97M-V is off by a mean of 0.22 eV (2.3%), which passes the limit of 5% that was set beforehand, as do its trends."], "members": [{"member": "CuF2", "note": "It's within the check. In r²SCAN-D4, CuF2⁺ at the neutral's structure slid away from the electronic state that it started in.", "ωB97M-V": 13.15, "PBE0-D3(BJ)": 12.77, "r²SCAN-D4": 12.23, "B2GP-PLYP-D3(BJ)": 13.35, "CCSD(T)": 13.43}, {"member": "CuFCl", "note": "It's within the check. In r²SCAN-D4, CuFCl⁺ at the neutral's structure slid away from the electronic state that it started in. In r²SCAN-D4, CuFCl slid away from the electronic state that it started in.", "ωB97M-V": 11.79, "PBE0-D3(BJ)": 11.65, "r²SCAN-D4": 11.28, "B2GP-PLYP-D3(BJ)": 11.87, "CCSD(T)": 11.86}, {"member": "CuCl2", "note": "It's within the check.", "ωB97M-V": 11.14, "PBE0-D3(BJ)": 11.01, "r²SCAN-D4": 10.62, "B2GP-PLYP-D3(BJ)": 10.41, "CCSD(T)": 11.08}], "agreement": {"margin": 0.05, "all methods": {"on_each_member's_sign": {"agree": 3, "disagree": 0}, "on_each_pair's_order": {"agree": 3, "disagree": 0}}, "PBE0-D3(BJ) against ωB97M-V": {"on_each_member's_sign": {"agree": 3, "disagree": 0}, "on_each_pair's_order": {"agree": 3, "disagree": 0}, "mean_difference": -0.217, "mean_absolute_difference_as_percent_of_the_mean_size": 1.8, "mean_absolute_difference_in_changes_between_members_as_percent_of_their_mean_size": 12.4}, "r²SCAN-D4 against ωB97M-V": {"on_each_member's_sign": {"agree": 3, "disagree": 0}, "on_each_pair's_order": {"agree": 3, "disagree": 0}, "mean_difference": -0.65, "mean_absolute_difference_as_percent_of_the_mean_size": 5.4, "mean_absolute_difference_in_changes_between_members_as_percent_of_their_mean_size": 20.4}, "B2GP-PLYP-D3(BJ) against ωB97M-V": {"on_each_member's_sign": {"agree": 3, "disagree": 0}, "on_each_pair's_order": {"agree": 3, "disagree": 0}, "mean_difference": -0.15, "mean_absolute_difference_as_percent_of_the_mean_size": 2.8, "mean_absolute_difference_in_changes_between_members_as_percent_of_their_mean_size": 46.3}, "CCSD(T) against ωB97M-V": {"on_each_member's_sign": {"agree": 3, "disagree": 0}, "on_each_pair's_order": {"agree": 3, "disagree": 0}, "mean_difference": 0.0967, "mean_absolute_difference_as_percent_of_the_mean_size": 1.1, "mean_absolute_difference_in_changes_between_members_as_percent_of_their_mean_size": 16.9}}}, {"quantity": "the adiabatic ionisation energy, in eV", "methods_and_checks": ["Single points in PySCF, in a triple-zeta basis with diffuse functions (quadruple zeta for CCSD(T)), on ωB97X-D3(BJ) structures, with a shared spin–orbit shift and, unless the value is vertical, zero-point energy. A member may never have been made. Each ion has the lowest form that any start reached. Other isomers weren't searched for, and may lie lower. The check that follows covers only the members that are marked as within it. On 23 measured adiabatic ionisation energies of transition metals' compounds (small oxides, carbonyls, Cp compounds and three monofluorides), ωB97M-V is off by a mean of 0.22 eV (2.9%), which passes the limit of 5% that was set beforehand, as do its trends."], "members": [{"member": "CuF2", "note": "The methods disagree on the spin of CuF2⁺: the singlet is lower in B2GP-PLYP-D3(BJ), by up to 0.05 eV. The relaxed CuF2⁺ is taken as the triplet in every method. In B2GP-PLYP-D3(BJ) the adiabatic ionisation energy is above the vertical one, by up to 0.27 eV in electronic energy, which a method's own lowest structures and states couldn't give. These are single points on ωB97X-D3(BJ)'s, so at least one of the two values is poor there. Its own record has more doubts.", "ωB97M-V": 13.1, "PBE0-D3(BJ)": 12.77, "r²SCAN-D4": 12.24, "B2GP-PLYP-D3(BJ)": 13.6, "CCSD(T)": 13.41}, {"member": "CuFCl", "note": "In r²SCAN-D4 the adiabatic ionisation energy is above the vertical one, by up to 0.27 eV in electronic energy, which a method's own lowest structures and states couldn't give. These are single points on ωB97X-D3(BJ)'s, so at least one of the two values is poor there. In r²SCAN-D4, CuFCl slid away from the electronic state that it started in. Its own record has more doubts.", "ωB97M-V": 11.64, "PBE0-D3(BJ)": 11.56, "r²SCAN-D4": 11.51, "B2GP-PLYP-D3(BJ)": 11.67, "CCSD(T)": 11.69}, {"member": "CuCl2", "note": "CuCl2⁺ has 1 new Cl–Cl contact at a bonding distance (2.01 Å). So this value isn't comparable with an intact ion's. In r²SCAN-D4 the adiabatic ionisation energy is above the vertical one, by up to 0.69 eV in electronic energy, which a method's own lowest structures and states couldn't give. These are single points on ωB97X-D3(BJ)'s, so at least one of the two values is poor there.", "ωB97M-V": 10.45, "PBE0-D3(BJ)": 10.71, "r²SCAN-D4": 11.31, "B2GP-PLYP-D3(BJ)": 9.93, "CCSD(T)": 10.46}], "agreement": {"margin": 0.05, "all methods": {"on_each_member's_sign": {"agree": 3, "disagree": 0}, "on_each_pair's_order": {"agree": 3, "disagree": 0}}, "PBE0-D3(BJ) against ωB97M-V": {"on_each_member's_sign": {"agree": 3, "disagree": 0}, "on_each_pair's_order": {"agree": 3, "disagree": 0}, "mean_difference": -0.05, "mean_absolute_difference_as_percent_of_the_mean_size": 1.9, "mean_absolute_difference_in_changes_between_members_as_percent_of_their_mean_size": 22.3}, "r²SCAN-D4 against ωB97M-V": {"on_each_member's_sign": {"agree": 3, "disagree": 0}, "on_each_pair's_order": {"agree": 3, "disagree": 0}, "mean_difference": -0.0433, "mean_absolute_difference_as_percent_of_the_mean_size": 5.3, "mean_absolute_difference_in_changes_between_members_as_percent_of_their_mean_size": 64.9}, "B2GP-PLYP-D3(BJ) against ωB97M-V": {"on_each_member's_sign": {"agree": 3, "disagree": 0}, "on_each_pair's_order": {"agree": 3, "disagree": 0}, "mean_difference": 0.00333, "mean_absolute_difference_as_percent_of_the_mean_size": 3.0, "mean_absolute_difference_in_changes_between_members_as_percent_of_their_mean_size": 38.5}, "CCSD(T) against ωB97M-V": {"on_each_member's_sign": {"agree": 3, "disagree": 0}, "on_each_pair's_order": {"agree": 3, "disagree": 0}, "mean_difference": 0.123, "mean_absolute_difference_as_percent_of_the_mean_size": 1.1, "mean_absolute_difference_in_changes_between_members_as_percent_of_their_mean_size": 11.3}}}, {"quantity": "the adiabatic electron affinity, in eV", "methods_and_checks": ["Single points in PySCF, in a triple-zeta basis with diffuse functions (quadruple zeta for CCSD(T)), on ωB97X-D3(BJ) structures, with a shared spin–orbit shift and, unless the value is vertical, zero-point energy. A member may never have been made. Each ion has the lowest form that any start reached. Other isomers weren't searched for, and may lie lower. The check that follows covers only the members that are marked as within it. On 36 measured adiabatic electron affinities of transition metals' compounds (mostly oxides and carbonyls, with only two halides), ωB97M-V is off by a mean of 0.20 eV (9.8%), which passes the limit of 12% that was set beforehand, as do its trends."], "members": [{"member": "CuF2", "ωB97M-V": 3.34, "PBE0-D3(BJ)": 3.2, "r²SCAN-D4": 3.32, "B2GP-PLYP-D3(BJ)": 3.9, "CCSD(T)": 3.42}, {"member": "CuFCl", "note": "In r²SCAN-D4, CuFCl slid away from the electronic state that it started in.", "ωB97M-V": 3.82, "PBE0-D3(BJ)": 3.68, "r²SCAN-D4": 3.56, "B2GP-PLYP-D3(BJ)": 4.38, "CCSD(T)": 3.93}, {"member": "CuCl2", "note": "It's within the check. The double hybrid lies 0.71 eV outside the other functionals' range for this value. Either side may be wrong, as where one determinant describes a species badly.", "ωB97M-V": 4.2, "PBE0-D3(BJ)": 3.97, "r²SCAN-D4": 3.77, "B2GP-PLYP-D3(BJ)": 4.92, "CCSD(T)": 4.38}], "agreement": {"margin": 0.05, "all methods": {"on_each_member's_sign": {"agree": 3, "disagree": 0}, "on_each_pair's_order": {"agree": 3, "disagree": 0}}, "PBE0-D3(BJ) against ωB97M-V": {"on_each_member's_sign": {"agree": 3, "disagree": 0}, "on_each_pair's_order": {"agree": 3, "disagree": 0}, "mean_difference": -0.17, "mean_absolute_difference_as_percent_of_the_mean_size": 4.5, "mean_absolute_difference_in_changes_between_members_as_percent_of_their_mean_size": 10.5}, "r²SCAN-D4 against ωB97M-V": {"on_each_member's_sign": {"agree": 3, "disagree": 0}, "on_each_pair's_order": {"agree": 3, "disagree": 0}, "mean_difference": -0.237, "mean_absolute_difference_as_percent_of_the_mean_size": 6.2, "mean_absolute_difference_in_changes_between_members_as_percent_of_their_mean_size": 47.7}, "B2GP-PLYP-D3(BJ) against ωB97M-V": {"on_each_member's_sign": {"agree": 3, "disagree": 0}, "on_each_pair's_order": {"agree": 3, "disagree": 0}, "mean_difference": 0.613, "mean_absolute_difference_as_percent_of_the_mean_size": 16.2, "mean_absolute_difference_in_changes_between_members_as_percent_of_their_mean_size": 18.6}, "CCSD(T) against ωB97M-V": {"on_each_member's_sign": {"agree": 3, "disagree": 0}, "on_each_pair's_order": {"agree": 3, "disagree": 0}, "mean_difference": 0.123, "mean_absolute_difference_as_percent_of_the_mean_size": 3.3, "mean_absolute_difference_in_changes_between_members_as_percent_of_their_mean_size": 11.6}}}, {"quantity": "the peak of the total cross section for ionisation by electrons, in Å²", "methods_and_checks": ["The binary-encounter-Bethe (BEB) model, on PySCF's Hartree–Fock orbitals with its threshold moved to DFT's ionisation energy, or on G₀W₀'s levels from ωB97X-D3(BJ). Both have core potentials beyond Ne. On 1 measured peak cross section of a transition metal's compound, BEB on Hartree–Fock's levels is off by 0.30 Å² (2.0%), but that is too few to judge."], "members": [{"member": "CuF2", "BEB on Hartree–Fock's levels": 4.93, "BEB on G₀W₀'s levels": 5.67}, {"member": "CuFCl", "note": "In r²SCAN-D4, CuFCl slid away from the electronic state that it started in.", "BEB on Hartree–Fock's levels": 6.74, "BEB on G₀W₀'s levels": 7.4}, {"member": "CuCl2", "BEB on Hartree–Fock's levels": 8.77, "BEB on G₀W₀'s levels": 9.46}], "agreement": {"BEB on G₀W₀'s levels against BEB on Hartree–Fock's levels": {"on_each_member's_sign": {"agree": 3, "disagree": 0}, "on_each_pair's_order": {"agree": 3, "disagree": 0}, "mean_difference": 0.697, "mean_absolute_difference_as_percent_of_the_mean_size": 10.2, "mean_absolute_difference_in_changes_between_members_as_percent_of_their_mean_size": 2.1}}}, {"quantity": "the mean static electronic polarisability, in Å³", "methods_and_checks": ["ωB97M-V without its VV10 term, in PySCF, with all electrons in x2c-TZVPPall and diffuse functions. The polarisability is the electronic part alone, from the dipole in small static fields. The check that follows covers only the members that are marked as within it. On 16 measured polarisabilities (of hydrides, halides, three metallocenes and OsO4), ωB97M-V is off by a mean of 0.31 Å³ (3.6%), which passes the limit of 6% that was set beforehand, as do its trends."], "members": [{"member": "CuF2", "ωB97M-V": 3.23}, {"member": "CuFCl", "note": "In r²SCAN-D4, CuFCl slid away from the electronic state that it started in.", "ωB97M-V": 5.89}, {"member": "CuCl2", "ωB97M-V": 10.2}]}]}